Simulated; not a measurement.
{"formula": "C16H28N6O18P4Zn2", "space_group": "P-1", "property": "orbital make-up of the electronic states", "method": {"name": "r²SCAN+rVV10, with Löwdin's projections of the states", "program": "our DFT code", "known_error": "In our tests on 61 crystals, our DFT code and VASP agreed within 0.05 eV on a centre and 1 point on a share nine times in ten, but another choice of orbitals often changes a share by 10 to 60% of itself, and typically moves a centre by 0.1 eV, or by 0.3 for an early metal's d and 0.7 for a metal's p."}, "notes": ["Our DFT code projects the states on free atoms' orbitals, made orthogonal by Löwdin's method, and our own script averages over energy, so counts and shares are approximate.", "A shell's centre is the mean energy of the middle 80% of its filled states, over all its element's atoms, and its marks are the means around their 10% and 90% points. Its count includes its share of the bonds, so a formally empty shell has one too.", "In our tests against measurement (in arXiv:1505.05245 and arXiv:2007.11150), r²SCAN put the d states of Zn and Cd 1.6 to 3.2 eV too high.", "Energies are from the valence-band top, and states are counted down to −12 eV, or −17 for Zn 3d. A shell may have gaps between its marks, so its centre is a mean and needn't be a level. Weight in a distant band can pull a mark far out, and the centre too.", "The shares of the highest filled and the lowest empty state are means over any states that are degenerate with them. Those within 0.3 eV can differ, since a flatter band nearby can outweigh that state.", "The rest of the states lies in shells that aren't named, such as most elements' outer s, or in no orbital, as between the atoms. Most metals' empty p shells aren't projected on, so their neighbours' counts and shares take in part of that weight.", "The remaining notes are on the crystal's structure and ground state.", "The gap in r²SCAN+rVV10 is typically 20 to 30% too narrow, by our tests."], "caution": "Some of these results are doubtful; see the notes after them.", "structure": {"cell": {"a": 8.77, "b": 8.834, "c": 10.054, "alpha": 76.34, "beta": 71.02, "gamma": 68.49}, "sites": [["N", "2i", 0.0154, 0.1534, 0.2109], ["N", "2i", 0.1527, 0.0541, 0.0133], ["N", "2i", 0.447, 0.4946, 0.1501], ["H", "2i", 0.0345, 0.5916, 0.8675], ["H", "2i", 0.0272, 0.7671, 0.5983], ["H", "2i", 0.0394, 0.9662, 0.5874], ["H", "2i", 0.1104, 0.8934, 0.2098], ["H", "2i", 0.1388, 0.2804, 0.8733], ["H", "2i", 0.2196, 0.9658, 0.941], ["H", "2i", 0.2485, 0.5907, 0.0499], ["H", "2i", 0.2709, 0.3898, 0.1455], ["H", "2i", 0.3488, 0.5218, 0.6319], ["H", "2i", 0.3738, 0.389, 0.8776], ["H", "2i", 0.3842, 1.0167, 0.3607], ["H", "2i", 0.3747, 0.5469, 0.2435], ["H", "2i", 0.4619, 0.7229, 0.0359], ["H", "2i", 0.4686, 0.6193, 0.8248], ["Zn", "2i", 0.2854, 0.2586, 0.5373], ["C", "2i", 0.0229, 0.285, 0.1062], ["C", "2i", 0.0233, 0.4814, 0.4233], ["C", "2i", 0.0734, 0.8404, 0.6394], ["C", "2i", 0.095, 0.0152, 0.1518], ["C", "2i", 0.1089, 0.222, 0.9813], ["C", "2i", 0.2671, 0.7705, 0.6141], ["C", "2i", 0.3391, 0.4713, 0.074], ["C", "2i", 0.4505, 0.3981, 0.9397], ["P", "2i", 0.3407, 0.8951, 0.6903], ["P", "2i", 0.3624, 0.764, 0.4215], ["O", "2i", 0.0764, 0.4345, 0.6512], ["O", "2i", 0.1581, 0.3663, 0.3855], ["O", "2i", 0.2298, 0.073, 0.6675], ["O", "2i", 0.2772, 0.678, 0.3704], ["O", "2i", 0.3146, 0.8263, 0.847], ["O", "2i", 0.3192, 0.9481, 0.3502], ["O", "2i", 0.3153, 0.61, 0.6895], ["O", "2i", 0.4463, 0.3173, 0.6], ["O", "2i", 0.4702, 0.1323, 0.3826]], "relaxed_in": "r²SCAN+rVV10", "starting_structure": "a measured one from the Crystallography Open Database"}, "values": {"filled_shells": {"N 2p": {"electrons_per_atom": 3.5, "centre_eV": -6.44, "lower_mark_eV": -10.8, "upper_mark_eV": -2.1}, "H 1s": {"electrons_per_atom": 0.6, "centre_eV": -6.33, "lower_mark_eV": -10.2, "upper_mark_eV": -3.4}, "Zn 3d": {"electrons_per_atom": 10.0, "centre_eV": -3.8, "lower_mark_eV": -5.5, "upper_mark_eV": -1.8}, "C 2p": {"electrons_per_atom": 2.7, "centre_eV": -5.36, "lower_mark_eV": -9.6, "upper_mark_eV": -1.0}, "P 3p": {"electrons_per_atom": 1.3, "centre_eV": -5.3, "lower_mark_eV": -9.3, "upper_mark_eV": -2.3}, "O 2p": {"electrons_per_atom": 5.0, "centre_eV": -3.01, "lower_mark_eV": -7.2, "upper_mark_eV": -0.6}}, "shares_within_0.3_eV_of_the_valence_band_top_percent": {"O 2p": 66, "C 2p": 20, "Zn 3d": 8, "N 2p": 2, "H 1s": 1, "P 3p": 1, "the rest": 3}, "shares_within_0.3_eV_of_the_conduction_band_bottom_percent": {"O 2p": 48, "C 2p": 46, "H 1s": 1, "the rest": 5}, "shares_of_the_highest_filled_state_percent": {"O 2p": 79, "Zn 3d": 15, "C 2p": 4, "the rest": 2}, "shares_of_the_lowest_empty_state_percent": {"O 2p": 47, "C 2p": 46, "H 1s": 1, "the rest": 6}}, "ground_state": {"method": "r²SCAN+rVV10", "program": "our DFT code", "energy_above_hull_meV_per_atom": 198, "magnetic_order": "none"}, "notes_on_the_results": {"notes": ["What a shell has below the lowest energy that is counted, as in the 2s bands of N, O and F, is left out, so its count can be short. That limit may run through a band here, so the marks and centres of N 2p and H 1s may depend on it."]}, "run_times": {"this_property": ["Our DFT code, r²SCAN+rVV10 single point with density of states (74 atoms, 36 k-points, 294-point k-mesh for the density of states): 3.4 min on 16 vCPUs (AMD EPYC)."]}}